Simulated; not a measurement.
{"formula": "BaNiReO6", "space_group": "C2", "property": "effective masses", "method": {"name": "r²SCAN+U without spin–orbit coupling or phonons, as the bare bands' conductivity masses, averaged over each edge's carriers at 300 K", "program": "The DFT code and BoltzTraP2 26.3.1"}, "notes": ["A carrier's mass is the harmonic mean over directions.", "The distance to the next band is the least at one k-point, among the states within 0.1 eV of the edge.", "A density-of-states mass is that of one band with both spins which would hold as many carriers.", "The moments are held in their order, which a real crystal may have lost at 300 K. Another order, even of nearly the same energy, can halve or double a heavy mass.", "These masses can depend strongly on the U, and with the same U two codes differed by a quarter in one of our tests. Real carriers in such a crystal may hop as small polarons, which are left out.", "Coordinates of k are in the reciprocal axes of the conventional cell.", "The remaining notes are on the crystal's structure and ground state.", "In our tests on oxides, the gap in r²SCAN with a U missed measured ones by 0.5 eV on average, and was about as often too wide as too narrow.", "r²SCAN+U can choose the wrong magnetic order, or give one to a crystal that really has none."], "caution": "Some of these results are doubtful; see the notes after them.", "structure": {"cell": {"a": 5.242, "b": 8.769, "c": 5.666, "beta": 92.13}, "sites": [["Ba", "2a", 0, 0, 0], ["Ni", "2b", 0, 0.6793, 0.5], ["Re", "2b", 0, 0.3428, 0.5], ["O", "4c", 0.1089, 0.517, 0.6848], ["O", "4c", 0.1765, 0.2227, 0.71], ["O", "4c", 0.2014, 0.824, 0.6741]], "relaxed_in": "r²SCAN+U (U = 2.4 eV on Ni)", "starting_structure": "a calculated one from the Alexandria database"}, "values": {"electron_mass_mₑ": 3.5, "electron_masses_by_direction_mₑ": {"at 8° from [101]": 2.2, "along b": 3.8, "at 4° from [10−1]": 7.6}, "electron_density_of_states_mass_mₑ": 2.1, "effective_density_of_conduction_states_at_300_K_per_cm3": 7.5e+19, "conduction_bottom_at": "zone-boundary point k = (0, 1, 0.5)", "distance_to_the_next_conduction_band_of_its_spin_eV": 1.12, "distance_to_the_conduction_bottom_of_the_other_spin_eV": 0.82, "hole_mass_mₑ": 4.7, "hole_masses_by_direction_mₑ": {"along b": 3.6, "at 10° from [10−1]": 4.2, "at 6° from [101]": 8.4}, "hole_density_of_states_mass_mₑ": 3.8, "effective_density_of_valence_states_at_300_K_per_cm3": 1.8e+20, "valence_top_at": "near k = (0.17, 0, 0.08)", "distance_to_the_next_valence_band_of_its_spin_eV": 0.46, "distance_to_the_valence_top_of_the_other_spin_eV": 0.37}, "ground_state": {"method": "r²SCAN+U", "program": "dft", "energy_above_hull_meV_per_atom": 95, "magnetic_order": "ferromagnetic", "kind_of_order_is_decided_in_this_method": false}, "notes_on_the_results": {"notes": ["The gap of these bands, 1.20 eV, is well under HSE06's, 2.55, but HSE06 can overstate the gaps of such compounds, so either may be the nearer.", "The remaining notes are on the crystal's structure and ground state.", "The magnetic order is undecided, since the lowest states are too close to rank with confidence.", "The gap depends on the order: in r²SCAN+U and on the same k-points, another state, with opposed spins and no net moment, has a gap that is 0.14 eV wider."], "on_the_method": {"known_error": "We have no test on magnets or on bands as narrow as its electrons' and holes', whose masses depend strongly on the functional and the U, and whose real carriers often hop as small polarons."}}, "run_times": {"this_property": ["r²SCAN+U single point with band energies, 6 runs (9 atoms, 360 k-points, spin-polarised): from 25 s (bands at 1 k-point) to 88 s (bands at 320 k-points) on 16 vCPUs (Intel Xeon), summing to 5.0 min.", "BoltzTraP2, band interpolation and Boltzmann transport (9 atoms, 4 bands, 398 irreducible k-points): 6 s on 4 vCPUs (AMD EPYC).", "Together these used 81 vCPU-minutes."]}}